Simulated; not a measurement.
{"formula": "C12H4F6", "space_group": "C2/c", "property": "phonon spectrum", "method": {"name": "harmonic phonons by finite displacements in r²SCAN+rVV10", "program": "The DFT code for the forces and phonopy 4.13 for the interpolation, with our own scripts for the force constants and sums", "known_error": "In our tests of r²SCAN on insulators without moments, the highest optical frequency at Γ, without any longitudinal shift, was typically 1.3% from the measured one (91 crystals) and the entropy at 298 K 1.2% (62), with nine in ten within about 6 and 4%, but one soft polar mode was 30% too low."}, "notes": ["The force constants are from frozen waves at 6 distinct wavevectors, on a superlattice that is at least 12 Å across.", "The LO–TO splitting is from Born charges and ε∞ found by perturbation theory with r²SCAN.", "The optical frequencies at Γ are without the shift of the longitudinal modes.", "The sums over the modes are given whether or not the crystal survives to each temperature, and leave out anharmonicity and thermal expansion.", "The low modes, which move whole molecules or free atoms against one another, weren't tested against measurement.", "An instability between the calculated wavevectors could be missed, as could a weak one to a uniform strain.", "The Debye temperature is that of a Debye spectrum with the same mean frequency, and can lie far from the usual one, which rests on the sound waves.", "The dispersion's lines are in the reciprocal axes of the conventional cell, and run from Γ up to the wave that doubles the primitive cell. A point with * is interpolated, which is least sure for the lowest branches, and can make a real mode imaginary. At ζ = 0 the longitudinal modes have their shift for that direction. Only the lowest and the highest modes are listed, and … stands for the rest.", "Wavevectors q are in the reciprocal axes of the conventional cell.", "The remaining notes are on the crystal's structure and ground state.", "In a crystal of molecules, the gap in r²SCAN+rVV10 was typically 35 to 45% narrower than by G₀W₀ in our tests."], "caution": "Some of these results are doubtful; see the notes after them.", "values": {"has_imaginary_modes": false, "highest_frequency_cm-1": 3229, "optical_frequencies_at_gamma_cm-1": [58, 62, 62, 63, 68, 69, 82, 83, 86, 87, 105, 109, 114, 114, 115, 163, 169, 170, 171, 213, 215, 233, 236, 243, 245, 272, 274, 274, 275, 332, 333, 334, 338, 348, 348, 364, 366, 381, 383, 418, 426, 507, 509, 518, 519, 519, 520, 583, 585, 589, 591, 599, 599, 599, 602, 604, 606, 626, 628, 638, 642, 652, 653, 685, 689, 732, 733, 763, 764, 844, 846, 846, 849, 858, 859, 863, 863, 1007, 1011, 1014, 1016, 1032, 1033, 1037, 1040, 1065, 1066, 1123, 1125, 1134, 1136, 1181, 1187, 1189, 1191, 1282, 1282, 1346, 1348, 1359, 1361, 1375, 1377, 1385, 1385, 1444, 1453, 1468, 1472, 1481, 1497, 1530, 1536, 1610, 1612, 1624, 1626, 1646, 1653, 1654, 1656, 3209, 3209, 3209, 3209, 3227, 3227, 3228, 3228], "highest_longitudinal_frequency_at_gamma_cm-1": 3229, "frequencies_at_zone_boundary_cm-1": {"q = (0, 0, 1/2)": [33, 33, 35, 35, 51, 51, 64, 64, 77, 77, 83, 83, 101, 101, 109, 109, 116, 116, 166, 166, 170, 170, 214, 214, 234, 234, 244, 244, 272, 272, 275, 275, 332, 332, 337, 337, 348, 348, 365, 365, 382, 382, 422, 422, 509, 509, 519, 519, 519, 519, 584, 584, 590, 590, 599, 599, 601, 601, 605, 605, 627, 627, 640, 640, 653, 653, 687, 687, 733, 733, 764, 764, 845, 845, 850, 850, 858, 858, 864, 864, 1010, 1010, 1015, 1015, 1033, 1033, 1039, 1039, 1067, 1067, 1124, 1124, 1138, 1138, 1184, 1184, 1190, 1190, 1282, 1282, 1347, 1347, 1360, 1360, 1376, 1376, 1385, 1385, 1448, 1448, 1471, 1471, 1491, 1491, 1533, 1533, 1611, 1611, 1626, 1626, 1653, 1653, 1655, 1655, 3209, 3209, 3209, 3209, 3227, 3227, 3228, 3228], "q = (1/2, 1/2, 0)": [39, 46, 51, 53, 61, 64, 70, 73, 76, 79, 82, 85, 89, 91, 98, 106, 109, 114, 170, 172, 172, 176, 208, 208, 235, 236, 244, 247, 266, 269, 270, 272, 332, 332, 337, 339, 347, 347, 362, 366, 383, 383, 420, 427, 508, 509, 515, 516, 523, 524, 583, 584, 588, 589, 595, 597, 598, 602, 604, 605, 629, 629, 644, 646, 653, 655, 687, 687, 734, 734, 766, 766, 840, 840, 842, 843, 862, 863, 864, 867, 1009, 1012, 1013, 1016, 1031, 1034, 1051, 1053, 1062, 1064, 1126, 1127, 1129, 1129, 1189, 1189, 1193, 1194, 1279, 1280, 1348, 1355, 1361, 1363, 1367, 1375, 1376, 1378, 1456, 1460, 1465, 1468, 1489, 1490, 1529, 1532, 1616, 1620, 1624, 1628, 1650, 1650, 1652, 1657, 3209, 3209, 3209, 3209, 3227, 3227, 3228, 3228], "q = (1, 0, 0)": [39, 48, 48, 60, 61, 66, 71, 72, 73, 74, 79, 83, 92, 96, 102, 111, 114, 117, 164, 169, 170, 172, 210, 213, 230, 234, 243, 245, 268, 271, 278, 280, 332, 335, 335, 337, 346, 348, 363, 367, 383, 385, 420, 426, 507, 510, 519, 519, 519, 519, 584, 584, 589, 590, 596, 598, 600, 603, 604, 604, 626, 628, 641, 642, 652, 652, 688, 690, 730, 731, 766, 766, 844, 844, 845, 850, 859, 862, 863, 865, 1012, 1013, 1015, 1017, 1032, 1035, 1036, 1039, 1062, 1066, 1125, 1129, 1136, 1138, 1182, 1189, 1191, 1192, 1281, 1284, 1347, 1354, 1359, 1361, 1371, 1375, 1376, 1377, 1444, 1453, 1466, 1467, 1495, 1495, 1532, 1541, 1612, 1613, 1624, 1627, 1647, 1652, 1655, 1666, 3209, 3209, 3209, 3209, 3227, 3227, 3228, 3228], "q = (1, 0, 1/2)": [44, 44, 55, 55, 58, 58, 66, 66, 79, 79, 86, 86, 95, 95, 100, 100, 118, 118, 166, 166, 171, 171, 212, 212, 232, 232, 244, 244, 270, 270, 279, 279, 333, 333, 336, 336, 347, 347, 365, 365, 384, 384, 423, 423, 508, 508, 519, 519, 519, 519, 584, 584, 589, 589, 597, 597, 602, 602, 604, 604, 626, 626, 641, 641, 652, 652, 689, 689, 731, 731, 766, 766, 844, 844, 848, 848, 860, 860, 864, 864, 1012, 1012, 1017, 1017, 1033, 1033, 1038, 1038, 1064, 1064, 1127, 1127, 1138, 1138, 1185, 1185, 1192, 1192, 1283, 1283, 1350, 1350, 1360, 1360, 1374, 1374, 1376, 1376, 1448, 1448, 1467, 1467, 1494, 1494, 1538, 1538, 1612, 1612, 1626, 1626, 1648, 1648, 1663, 1663, 3209, 3209, 3209, 3209, 3227, 3227, 3228, 3228], "q = (1/2, 1/2, 1/2)": [45, 47, 49, 51, 57, 66, 68, 69, 78, 80, 82, 86, 88, 90, 101, 107, 109, 112, 172, 172, 172, 173, 208, 209, 235, 236, 244, 247, 267, 268, 271, 272, 332, 332, 338, 338, 347, 347, 364, 364, 382, 383, 424, 424, 508, 509, 515, 516, 524, 524, 583, 583, 588, 589, 595, 596, 600, 600, 604, 604, 629, 629, 644, 645, 654, 654, 687, 688, 734, 734, 766, 766, 839, 840, 842, 843, 862, 863, 864, 867, 1009, 1012, 1013, 1015, 1032, 1033, 1052, 1052, 1063, 1063, 1126, 1128, 1128, 1130, 1190, 1190, 1192, 1193, 1279, 1279, 1349, 1351, 1362, 1362, 1372, 1374, 1376, 1376, 1458, 1458, 1466, 1466, 1489, 1490, 1530, 1530, 1617, 1617, 1626, 1626, 1649, 1651, 1655, 1655, 3209, 3209, 3209, 3209, 3227, 3227, 3228, 3228]}, "dispersion_cm-1": {"(ζ, 0, 0)": {"ζ = 0": [0, 0, 0, 58, 61, 62, 63, 68, 69, 83, 83, 86, 87, 105, 109, 114, 114, "…", 3209, 3209, 3209, 3209, 3227, 3227, 3228, 3228], "ζ = 1/2*": [25, 34, 47, 59, 63, 63, 65, 67, 72, 79, 81, 81, 100, 100, 105, "…", 3209, 3227, 3227, 3228, 3228], "ζ = 1": [39, 48, 48, 60, 61, 65, 71, 72, 73, 74, 79, 83, 92, 96, 102, "…", 3209, 3227, 3227, 3228, 3228]}, "(0, ζ, 0)": {"ζ = 0": [0, 0, 0, 58, 61, 62, 63, 68, 69, 83, 83, 86, 87, 105, 109, 114, 114, "…", 3209, 3209, 3209, 3227, 3227, 3228, 3229], "ζ = 1/2*": [35, 47, 51, 62, 64, 68, 70, 74, 76, 77, 81, 84, 88, 92, 97, "…", 3209, 3209, 3227, 3227, 3228, 3228], "ζ = 1": [39, 48, 48, 60, 61, 65, 71, 72, 73, 74, 79, 83, 92, 96, 102, "…", 3209, 3227, 3227, 3228, 3228]}, "(0, 0, ζ)": {"ζ = 0": [0, 0, 0, 58, 61, 62, 63, 68, 69, 83, 83, 86, 87, 105, 109, 114, 114, "…", 3209, 3209, 3209, 3209, 3227, 3227, 3228, 3228], "ζ = 1/4*": [17, 18, 27, 49, 50, 63, 65, 66, 73, 79, 83, 84, 93, 106, 107, "…", 3209, 3209, 3209, 3227, 3227, 3228, 3228], "ζ = 1/2": [33, 33, 35, 35, 51, 51, 64, 64, 77, 77, 83, 83, 101, 101, 109, 109, 116, 116, 166, 166, 170, 170, 214, 214, 234, 234, 244, 244, 272, 272, "…", 1655, 1655, 3209, 3209, 3209, 3209, 3227, 3227, 3228, 3228]}}, "density_of_states": {"bin_width_cm-1": 200, "percent_of_modes": [17, 15, 11, 12, 6, 14, 8, 6, 6, 0, 0, 0, 0, 0, 0, 0, 6]}, "mean_frequency_cm-1": 885, "mean_frequency_by_element_cm-1": {"C": 899, "H": 1624, "F": 365}, "debye_temperature_of_the_mean_frequency_K": 1698, "widest_gap_cm-1": 1543, "branch_groups": [{"branches": 18, "range_cm-1": [0, 119], "kinetic_energy_percent": {"F": 61, "C": 37}}, {"branches": 4, "range_cm-1": [163, 176], "kinetic_energy_percent": {"F": 77, "C": 22}}, {"branches": 2, "range_cm-1": [205, 215], "kinetic_energy_percent": {"F": 68, "C": 31}}, {"branches": 4, "range_cm-1": [230, 247], "kinetic_energy_percent": {"C": 50, "F": 49}}, {"branches": 4, "range_cm-1": [266, 280], "kinetic_energy_percent": {"C": 66, "F": 22, "H": 12}}, {"branches": 4, "range_cm-1": [332, 339], "kinetic_energy_percent": {"F": 78, "C": 21}}, {"branches": 2, "range_cm-1": [346, 350], "kinetic_energy_percent": {"F": 83, "C": 16}}, {"branches": 2, "range_cm-1": [362, 367], "kinetic_energy_percent": {"C": 66, "F": 31}}, {"branches": 2, "range_cm-1": [380, 385], "kinetic_energy_percent": {"F": 80, "C": 20}}, {"branches": 2, "range_cm-1": [418, 427], "kinetic_energy_percent": {"C": 83, "F": 13}}, {"branches": 6, "range_cm-1": [507, 524], "kinetic_energy_percent": {"C": 60, "F": 34}}, {"branches": 10, "range_cm-1": [583, 606], "kinetic_energy_percent": {"C": 53, "F": 39}}, {"branches": 2, "range_cm-1": [626, 629], "kinetic_energy_percent": {"C": 82, "H": 12}}, {"branches": 4, "range_cm-1": [638, 655], "kinetic_energy_percent": {"C": 71, "H": 22}}, {"branches": 2, "range_cm-1": [685, 691], "kinetic_energy_percent": {"C": 73, "F": 15, "H": 12}}, {"branches": 2, "range_cm-1": [730, 734], "kinetic_energy_percent": {"C": 84, "H": 14}}, {"branches": 2, "range_cm-1": [763, 766], "kinetic_energy_percent": {"C": 90}}, {"branches": 8, "range_cm-1": [839, 868], "kinetic_energy_percent": {"H": 64, "C": 35}}, {"branches": 4, "range_cm-1": [1007, 1018], "kinetic_energy_percent": {"C": 61, "H": 26, "F": 14}}, {"branches": 4, "range_cm-1": [1031, 1054], "kinetic_energy_percent": {"C": 79, "F": 14}}, {"branches": 2, "range_cm-1": [1062, 1071], "kinetic_energy_percent": {"C": 65, "F": 32}}, {"branches": 4, "range_cm-1": [1123, 1146], "kinetic_energy_percent": {"H": 46, "C": 33, "F": 20}}, {"branches": 4, "range_cm-1": [1181, 1194], "kinetic_energy_percent": {"H": 68, "C": 27}}, {"branches": 2, "range_cm-1": [1279, 1284], "kinetic_energy_percent": {"C": 86, "H": 12}}, {"branches": 8, "range_cm-1": [1346, 1386], "kinetic_energy_percent": {"C": 92}}, {"branches": 4, "range_cm-1": [1444, 1472], "kinetic_energy_percent": {"C": 87, "H": 10}}, {"branches": 2, "range_cm-1": [1481, 1497], "kinetic_energy_percent": {"C": 81, "H": 16}}, {"branches": 2, "range_cm-1": [1529, 1541], "kinetic_energy_percent": {"C": 87, "H": 12}}, {"branches": 4, "range_cm-1": [1610, 1630], "kinetic_energy_percent": {"C": 98}}, {"branches": 4, "range_cm-1": [1646, 1666], "kinetic_energy_percent": {"C": 97}}, {"branches": 4, "range_cm-1": [3209, 3209], "kinetic_energy_percent": {"H": 92}}, {"branches": 4, "range_cm-1": [3227, 3229], "kinetic_energy_percent": {"H": 92}}], "zero_point_energy_meV_per_atom": 164.6, "vibrational_free_energy_meV_per_atom": {"50 K": 164, "100 K": 163, "200 K": 156, "298 K": 146, "600 K": 91, "1000 K": -24}, "vibrational_entropy_J_per_K_mol_atoms": {"50 K": 1.6, "100 K": 4.1, "200 K": 8.4, "298 K": 12.3, "600 K": 22.4, "1000 K": 32.3}, "isochoric_heat_capacity_J_per_K_mol_atoms": {"50 K": 2.5, "100 K": 4.7, "200 K": 8.3, "298 K": 11.3, "600 K": 17.5, "1000 K": 21.0}, "isochoric_specific_heat_at_298_K_J_per_g_K": 0.951, "mean_on_site_force_constant_N_per_m": {"C": 791, "H": 227, "F": 267}, "rms_displacement_along_one_axis_at_298_K_Å": {"C": 0.148, "H": 0.215, "F": 0.18}, "rms_displacement_along_one_axis_at_0_K_Å": {"C": 0.063, "H": 0.138, "F": 0.075}, "rms_displacement_by_axis_at_298_K_Å": {"C": {"a": 0.137, "b": 0.158, "c": 0.136}, "H": {"a": 0.209, "b": 0.211, "c": 0.204}, "F": {"a": 0.171, "b": 0.184, "c": 0.165}}}, "structure": {"cell": {"a": 12.866, "b": 6.195, "c": 11.979, "beta": 110.64}, "sites": [["C", "8f", 0.0364, 0.0307, 0.2145], ["C", "8f", 0.0368, 0.197, 0.1362], ["C", "8f", 0.1014, 0.1977, 0.0654], ["C", "8f", 0.1082, 0.1405, 0.7184], ["C", "8f", 0.1678, 0.0187, 0.0729], ["C", "8f", 0.1744, 0.1524, 0.6494], ["H", "8f", 0.097, 0.328, 0.0039], ["H", "8f", 0.2281, 0.2893, 0.6545], ["F", "8f", 0.0332, 0.3623, 0.3744], ["F", "8f", 0.1131, 0.3032, 0.7934], ["F", "8f", 0.2276, 0.0086, 0.0011]], "relaxed_in": "r²SCAN+rVV10", "starting_structure": "a measured one from the Crystallography Open Database"}, "ground_state": {"method": "r²SCAN+rVV10", "program": "dft", "energy_above_hull_meV_per_atom": 293, "magnetic_order": "none"}, "notes_on_the_results": {"notes": ["The zone's boundary is listed only where a wave doubles the cell. The softest mode there has 53% of its kinetic energy on C and 45% on F.", "The displacements are rough, since they rest on long waves that slide layers, chains or molecules past one another.", "The remaining notes are on the crystal's structure and ground state.", "Its volume ends 5% smaller than in the measured structure from which it began. The calculation leaves out thermal and zero-point expansion."]}, "run_times": {"this_property": ["r²SCAN+rVV10 single point, 299 runs: from 4 s (44 atoms, 24 k-points) to 52 s (88 atoms, 12 k-points) on 16 vCPUs, summing to 53 min.", "r²SCAN DFPT permittivity and Born charges with their ground state (44 atoms, 24 k-points, further k-points of its own for the field's response): 24 s on 16 vCPUs (Intel Xeon).", "phonopy, phonon spectrum and thermal properties from given force constants (44 atoms): 24 s on 4 vCPUs (AMD EPYC).", "phonopy, phonon density of states from given force constants (44 atoms): 10 s on 4 vCPUs (AMD EPYC).", "phonopy, phonon dispersion from given force constants (44 atoms): 3 s on 4 vCPUs (AMD EPYC).", "Together these used 14 vCPU-hours."]}}